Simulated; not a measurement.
{"formula": "CoPS3", "space_group": "C2/m", "property": "relaxed structure and ground state", "method": {"name": "B3LYP", "program": "dft", "in_general": "The crystal is relaxed with density functional theory in a plane-wave PAW code, using B3LYP, a hybrid functional that was fitted to molecules, with a fifth of exact exchange, with spin. DFT starts from a learned potential's guess (PET-MAD or PET-OMat) where that lies near the starting structure, and from the starting structure too where the guess goes far. A few collinear magnetic orders are tried wherever a moment survives, and the relaxation keeps the starting symmetry unless such an order lowers it. All this is at 0 K, for perfectly ordered crystals, without zero-point energy, spin–orbit coupling, a Hubbard U or long-range dispersion forces. Here r²SCAN relaxes each crystal first and searches its magnetic orders. B3LYP then relaxes it again on a coarser k-mesh, and its energy is corrected to the usual mesh by the change that r²SCAN shows between the two. In HSE06, where we tested it, that leaves an error of about 2 meV per atom in an insulator, and up to 20 in a metal. Where both functionals give a crystal no moments and a gap of over 0.15 eV, and r²SCAN shows that the coarser mesh displaces its structure, that is corrected in the same way.", "caveats": ["The hcp Co that was compared keeps the crystal's symmetry. In our tests in HSE06, a state of its d orbitals with lower symmetry lay up to 0.11 eV per atom below that, though still above fcc Co."]}, "notes": ["The hcp Co that was compared keeps the crystal's symmetry. In our tests in HSE06, a state of its d orbitals with lower symmetry lay up to 0.11 eV per atom below that, though still above fcc Co."], "caution": "Some of these results are doubtful; see the notes after them.", "values": {"volume_Å3_per_atom": 34.29, "density_g_per_cm3": 1.8, "formation_energy_eV_per_atom": -0.462, "band_gap_eV": 2.95, "least_direct_gap_eV": 2.99, "magnetic_order": "antiferromagnetic", "net_spin_moment_μB_per_formula_unit": 0.0, "largest_atomic_spin_moment_μB": 2.57}, "structure": {"cell": {"a": 6.036, "b": 10.466, "c": 11.159, "beta": 103.39}, "sites": [["Co", "4g", 0, 0.1668, 0], ["P", "4i", 0.4569, 0, 0.8994], ["S", "4i", 0.2318, 0, 0.1446], ["S", "8j", 0.273, 0.1649, 0.8554]], "relaxed_in": "B3LYP", "starting_structure": "a calculated one from the Materials Project", "before_relaxation": {"space_group": "C2/m", "cell": {"a": 5.77, "b": 9.993, "c": 6.86, "beta": 106.34}, "sites": [["Co", "4g", 0, 0.1667, 0], ["P", "4i", 0.4443, 0, 0.8357], ["S", "4i", 0.2189, 0, 0.2182], ["S", "8j", 0.25, 0.1773, 0.7826]]}}, "notes_on_the_results": {"notes": ["Relaxed CoPS₃: space group C2/m, 10 atoms in the primitive cell, 34.29 Å³ per atom, 1.80 g/cm³", "Neighbours: Co has 6 S at 2.56 Å [CoS₆ octahedron, angles 86 to 94°]. P has 3 S at 2.05 Å and 1 P at 2.18 Å. S1 has 1 P at 2.05 Å and 2 Co at 2.56 Å. S2 has 1 P at 2.05 Å and 2 Co at 2.56 Å. The shortest Co–Co distance is 3.48 Å.", "The strongest bonds, judged by their lengths, form layers, and the shortest contact between those is S–S at 7.84 Å.", "Formation energy: −0.462 eV per atom, from ferromagnetic fcc Co (space group Fm-3m; B3LYP puts this form 191 meV per atom lower than hcp Co), black P (space group Cmce; measured enthalpies usually start from red P or else from white P, which lies higher) and orthorhombic S₈ (space group Fddd).", "Magnetism: antiferromagnetic, with no net moment. Spins are opposed in 1/3 of the Co–Co pairs at 3.49 Å. The moments within atomic spheres, whose radii are about 0.4 of each atom's shortest bond and so grow with it, are Co ±2.57, S2 ±0.05 μB. r²SCAN searched the magnetic orders from 24 collinear starts, and its best with opposed spins was then relaxed in B3LYP, as were parallel spins. In B3LYP it lies 20 meV per Co below them, give or take 20 on these k-meshes. So that difference isn't given as the energy between orders. In r²SCAN itself, the best order with opposed spins lies 36 meV per Co below parallel spins.", "r²SCAN had relaxed the crystal to 19.87 Å³ per atom.", "Band gap (B3LYP): 2.95 eV, indirect. The least direct gap is 2.99 eV. That is in the zone of the magnetic cell, which is twice as large as the crystal's primitive cell and folds its bands. On this structure r²SCAN's gap is 1.05 eV, and its least direct gap is 1.08 eV."], "on_the_method": {"caveats": ["Its layers, chains or molecules are all but unbound in this functional, so its volume probably depends on where the relaxation stopped."]}}, "run_times": {"this_calculation": ["The learned potential PET-OMat, first guess at the structure, which DFT may not use (10 atoms): 9 s on 4 vCPUs (AMD EPYC).", "r²SCAN single point, 4 runs: from 11 s (10 atoms, 180 k-points, light settings) to 20 s (10 atoms, 48 k-points, spin-polarised) on 4 vCPUs (Intel Xeon), summing to 59 s.", "r²SCAN single point, 31 runs (spin-polarised): from 4 s (10 atoms, 180 k-points, light settings) to 22 s (20 atoms, 60 k-points) on 16 vCPUs, summing to 5.2 min.", "r²SCAN relaxation, 12 runs (spin-polarised): from 12 s (20 atoms, 50 k-points, 7 steps) to 58 s (20 atoms, 270 k-points, 5 steps) on 16 vCPUs, summing to 5.8 min.", "B3LYP single point (20 atoms, 32 k-points, spin-polarised): 3.8 min on 16 vCPUs (Intel Xeon).", "PBEsol+U single point, 8 runs (spin-polarised): from 7 s to 13 s (both of those: 10 atoms, 18 k-points) on 4 vCPUs (Intel Xeon), summing to 79 s.", "PBEsol+U search for the lowest filling of the orbitals, 2 runs (spin-polarised, light settings): 42 s (20 atoms, 9 k-points) and 66 s (10 atoms, 18 k-points) on 4 vCPUs (Intel Xeon).", "B3LYP single point, 3 runs (spin-polarised): from 80 s (10 atoms, 4×4×4 k-mesh) to 19 min (20 atoms, 32 k-points) on 16 vCPUs, summing to 28 min.", "B3LYP relaxation (20 atoms, 32 k-points, spin-polarised, 21 steps): 13 min on 16 vCPUs (AMD EPYC).", "B3LYP relaxation (20 atoms, 12 k-points, spin-polarised, 2 steps): 53 s on 32 vCPUs (AMD EPYC).", "B3LYP relaxation, 2 runs (10 atoms, spin-polarised): 5.2 min (30 k-points, 2 steps) and 53 min (4×4×4 k-mesh, 21 steps) on 16 vCPUs (Intel Xeon).", "r²SCAN single point with band energies, 2 runs (20 atoms, 60 k-points, spin-polarised): 44 s (bands at 33 k-points) and 58 s (bands at 44 k-points) on 16 vCPUs (AMD EPYC).", "B3LYP single point with band energies (20 atoms, 12 k-points, bands at 3 k-points, spin-polarised): 39 s on 32 vCPUs (AMD EPYC).", "Together these used 32 vCPU-hours."]}}